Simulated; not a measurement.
{"material": "amorphous Ge₅₀Sb₅Se₂₇Te₁₈", "nominal_atomic_percent": {"Ge": 50.0, "Sb": 5.0, "Se": 27.0, "Te": 18.0}, "how_its_cells_were_made": "A learned potential (a NEP) cooled 6 melts of about 100 atoms (starting temperature 1200 K) at 0.7 K/ps, under 0.3 GPa, and another, PET-MAD, annealed them. VASP, in r²SCAN+rVV10 without spin, then relaxed each glass's atoms and volume at 0 K. The melts were cooled under a load, which was chosen to bring six trial glasses near their measured densities. So fast a quench leaves more disorder than a real glass has, and the composition may really crystallise or unmix.", "cell": "Number 3 of 6. One cell's values scatter about the glass's.", "atoms_in_the_cell": {"Ge": 50, "Sb": 4, "Se": 27, "Te": 18}, "structure": {"method": "A learned potential's quench, last relaxed in r²SCAN+rVV10 by our DFT code.", "cubic_cell_side_angstrom": 13.992, "positions_angstrom": {"Ge": [[10.12, 6.68, 11.27], [9.96, 3.55, 7.44], [8.3, 9.85, 2.62], [7.53, 9.71, 12.91], [2.91, 3.33, 10.09], [12.61, 0.45, 6.92], [2.11, 5.33, 2.54], [0.35, 1.79, 4.21], [5.68, 9.26, 0.51], [2.15, 5.14, 0.07], [8.8, 8.25, 6.13], [10.59, 6.54, 5.4], [4.97, 0.46, 2.08], [13.87, 3.76, 8.09], [0.52, 10.43, 10.91], [13.05, 7.87, 0.26], [2.76, 1.93, 12.53], [2.18, 10.87, 8.1], [12.49, 4.96, 13.64], [9.01, 7.76, 13.22], [11.63, 11.16, 5.07], [9.14, 2.62, 9.58], [3.37, 5.48, 7.26], [0.98, 0.14, 6.11], [12.23, 12.64, 9.55], [5.15, 5.49, 5.39], [2.4, 3.0, 3.42], [6.49, 7.28, 6.67], [10.88, 13.27, 3.61], [6.7, 12.6, 4.94], [11.23, 2.13, 5.87], [12.75, 9.16, 12.1], [8.65, 3.97, 13.74], [0.97, 12.27, 2.34], [10.12, 0.38, 10.14], [4.77, 11.18, 10.92], [9.73, 4.21, 11.49], [9.32, 7.03, 9.02], [1.44, 6.59, 10.31], [5.67, 13.03, 0.0], [4.65, 0.02, 7.71], [2.02, 8.31, 5.45], [10.33, 6.62, 2.73], [6.33, 2.27, 6.66], [0.02, 8.21, 3.93], [3.78, 10.19, 6.14], [4.7, 2.83, 4.56], [10.56, 0.9, 12.54], [7.46, 6.2, 0.47], [5.88, 0.44, 9.98]], "Sb": [[11.93, 12.69, 13.56], [11.38, 5.71, 7.88], [8.26, 12.32, 13.19], [9.44, 1.58, 4.0]], "Se": [[8.08, 0.47, 6.05], [13.8, 6.1, 2.8], [11.79, 3.04, 12.04], [11.07, 12.55, 7.23], [4.64, 8.47, 7.71], [6.73, 2.65, 9.41], [8.85, 10.35, 4.99], [1.75, 7.12, 12.83], [9.43, 9.24, 8.22], [13.82, 10.41, 8.59], [12.32, 8.29, 5.63], [12.41, 7.22, 10.69], [6.36, 9.29, 10.91], [10.6, 8.61, 0.77], [1.23, 6.45, 6.82], [5.18, 6.92, 0.09], [5.14, 0.82, 12.36], [3.84, 5.66, 9.69], [12.89, 1.63, 9.02], [12.96, 3.58, 5.04], [7.85, 6.44, 2.8], [0.36, 3.53, 0.28], [7.14, 6.17, 8.76], [2.79, 9.68, 10.23], [3.97, 4.02, 13.03], [0.63, 4.22, 10.57], [8.52, 1.52, 13.76]], "Te": [[12.91, 0.18, 2.02], [8.69, 12.53, 2.2], [7.96, 12.83, 10.18], [0.42, 12.84, 12.05], [2.53, 1.23, 1.37], [2.21, 13.43, 8.76], [10.65, 4.12, 1.54], [6.26, 2.71, 2.42], [2.54, 2.92, 7.34], [13.28, 10.02, 2.07], [5.61, 10.21, 2.93], [4.25, 13.89, 4.63], [5.91, 11.72, 7.42], [3.7, 7.11, 3.68], [10.84, 10.78, 11.18], [3.88, 11.02, 13.55], [8.07, 4.18, 5.75], [0.49, 11.78, 5.01]]}}, "density": {"method": "The volume that VASP's r²SCAN+rVV10 gave after the learned potential's quench.", "known_error": "It was about 4% under the measured density in 32 chalcogenide glasses and films.", "g_per_cm3": 5.18}, "thermal_conductivity": {"method": "Calculated by the harmonic theory of Allen and Feldman, in r²SCAN+rVV10 without spin, by our plane-wave PAW DFT code. That relaxed the cell's atoms again at its volume, to 0.003 eV/Å, and found its force constants by perturbation theory, at 300 eV and Γ. They were interpolated to 4×4×4 wavevectors. The long-ranged forces of the Born charges are left out in this cell, where the filled and empty levels at that k-point, which may be a defect's, lie within 0.5 eV, and the levels there are smeared by 0.05 eV. A mode's diffusivity sums its couplings to the others by the heat flux, and we gave that sum's delta function a Gaussian's standard deviation of 0.37 meV, which is four spacings of the lower half of the modes. The modes have Bose–Einstein statistics, and the structure is frozen at every temperature. Anharmonicity, the long free paths of sound waves, any electrons' heat and a film's interfaces are left out.", "known_error": "It usually reads low, and it failed its check on changes. For about 35 chalcogenide glasses and films at room temperature, it gave a median of about 0.75 of the measured value, and 0.6 to 1.15 for eight in ten. Most bulk selenides read about 0.7, as did Ge₂Sb₂Te₅, the best-measured film, while one laboratory's films and two Te-rich glasses mostly read high. It followed the changes among bulk Ge–Ga–Se glasses, but among like tellurides it did worse than assuming none. Other temperatures are unchecked, and many such glasses soften or crystallise below 600 K.", "at_300_k_w_per_m_k": 0.192, "along_x_y_and_z_at_300_k_w_per_m_k": [0.189, 0.186, 0.199], "by_temperature_w_per_m_k": {"100 K": 0.173, "150 K": 0.184, "200 K": 0.188, "250 K": 0.19, "300 K": 0.192, "400 K": 0.193, "500 K": 0.193, "600 K": 0.194}}, "run_times": ["r²SCAN+rVV10 relaxation, perturbation theory and Allen–Feldman sums in our DFT code (99 atoms): 904 s on 16 vCPUs (AMD EPYC)."]}